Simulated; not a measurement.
{"formula": "Nb2V", "space_group": "I4/mmm", "property": "magnetic moments under pressure", "method": {"name": "r²SCAN, from cells of slightly less and more volume with the shape and atoms relaxed, at 0 K", "program": "dft", "known_error": "In our tests of r²SCAN on three strongly magnetic metals, the net moment's fall with pressure was within 12% of the measured one in two of them, but three times too small in YFe₂, and in 29 crystals whose d ln m/d ln V was 1 or more, another meta-GGA found no magnetic order in half, and typically differed by a factor of two in the rest."}, "notes": ["r²SCAN can give V, Cr or Mn moments that are too large, or that the real metal lacks, and may then make it far too soft. In one test, on ten metals in which a third or more of the atoms were of those elements and had at least 1 μB, three bulk moduli were 24 to 43% below the measured ones, and the rest within 18%.", "The remaining notes are on the crystal's structure and ground state.", "r²SCAN can give a metal moments that are too large, or that the real one lacks, and can choose the wrong order."], "caution": "The crystal's structure or ground state is in some doubt; see the notes after the results.", "structure": {"cell": {"a": 3.227, "c": 9.641}, "sites": [["Nb", "4e", 0, 0, 0.3376], ["V", "2a", 0, 0, 0]], "relaxed_in": "r²SCAN", "starting_structure": "a calculated one from the Alexandria database"}, "values": {"log_moment_slope_with_log_volume": 4.23, "hydrostatic_bulk_modulus_GPa": 152}, "ground_state": {"method": "r²SCAN", "program": "dft", "energy_above_hull_meV_per_atom": 66, "magnetic_order": "antiferromagnetic"}, "notes_on_the_results": {"notes": ["With 2% less and more volume (steps of 0.02 in ln V), and the shape and atoms relaxed, in the same magnetic order, the pressure changes by +3.14 and −2.94 GPa, which is a bulk modulus of 152 GPa. Each 1% of volume changes a by 0.36% and c by 0.28%.", "The integral of the spin density's size, which is 0.64 μB per atom, changes by −8.76% when squeezed and by +8.18% when stretched, so d ln m/d ln V is 4.23.", "The remaining notes are on the crystal's structure and ground state.", "In its magnetic order, a distortion strains the crystal by up to 1.0% and shifts atoms by up to 0.02 Å, which is averaged out in the structure that is given."]}, "run_times": {"this_property": ["r²SCAN relaxation in a fixed cell, 8 runs (12 atoms, 432 k-points, spin-polarised): from 30 s (2 steps) to 53 s (3 steps) on 16 vCPUs (Intel Xeon), summing to 5.7 min."]}}